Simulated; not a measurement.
{"formula": "Pb2ZrTiO6", "space_group": "R3m", "property": "a dopant's or impurity's charge states, levels and formation energy", "of": {"defect": "Mn on Pb's site", "site": ["Pb", "3a", 0, 0, 0]}, "series": ["Guests on Pb's site in Pb2ZrTiO6 (R3m)", "Mn on Pb's site in different crystals"], "results": {"r²SCAN": {"method": {"name": "r²SCAN supercell at one k-point, searched from several starting structures in PBEsol, corrected for its size, and set against HSE06's band edges", "program": "VASP 6.6.1 for the supercells and the alignment of the band edges, and our DFT code for the host's permittivities, gap in HSE06 and competing phases, with our own scripts for the search, the relaxations and the size correction", "known_error": "As it's run here, against 45 measured levels of 3d metals on a site (19 in Si or Ge), this method was 0.21 eV off on average, or 17% of the gap (101% at worst), and mostly too high, where guessing mid-gap is 24% off. Any that it didn't find in the gap (8) count as at its edge. That missed our pass mark, since it often mistook the change from one guest to another. As it's run here, 30 levels of 3d metals were 0.19 eV from measured ones on average, or 22% of their mean depth, and mostly too high. Any that it didn't find in the gap (1) count as at its edge. The tests of the method as it's run here weren't blind: the calculation, and our rules for which values count, were refined after results on those cases had been seen, though nothing was fitted to them. With earlier builds and no larger supercell, a blind test passed our mark on 28 levels of Ti to Cu, nearly all in tetrahedral semiconductors, whose depths were 0.18 eV from measured ones on average (21% of the mean depth), though both in gaps of over 3.5 eV were 0.8 eV too high. Formation energies were checked only for 8 interstitial 3d metals in Si, and were 0.43 eV (16%) from measured ones on average, and mostly too low.", "formation_energies": "They are VASP's, and aren't shifted to our DFT code's, since no repeat in that code gave one. Only one of the host's elements is set by our DFT code's formation energy of the host. VASP's PAW files here are lighter, and on 247 binary compounds such files' formation energies differed from our DFT code's by 2% on average, but by up to 0.6 eV an ion in oxides."}, "values": {"stable_charges": null, "transition_levels": null, "formation_energy_with_fermi_level_at_valence_band_top_eV": null, "formation_energy_with_fermi_level_in_mid_gap_eV": null}}, "HSE06": {"method": {"name": "HSE06 supercell at one k-point, with the atoms relaxed from where r²SCAN left them after a search in PBEsol, and corrected for its size", "program": "Our DFT code, after the semilocal runs in VASP 6.6.1, with our own scripts for the search, the relaxations and the size correction", "known_error": "As it's run here, against 45 measured levels of 3d metals on a site (19 in Si or Ge), this method was 0.18 eV off on average, or 16% of the gap (101% at worst), where guessing mid-gap is 24% off. Any that it didn't find in the gap (7) count as at its edge. That missed our pass mark, since it often mistook the change from one guest to another. As it's run here, 30 levels of 3d metals were 0.18 eV from measured ones on average, or 21% of their mean depth. Any that it didn't find in the gap (5) count as at its edge. The tests of the method as it's run here weren't blind: the calculation, and our rules for which values count, were refined after results on those cases had been seen, though nothing was fitted to them."}, "values": {"stable_charges": null, "transition_levels": null}}, "DD-RSH-CAM": {"method": {"name": "DD-RSH-CAM supercell at one k-point, with the atoms relaxed from where r²SCAN left them after a search in PBEsol, and corrected for its size", "program": "Our DFT code, after the semilocal runs in VASP 6.6.1, with our own scripts for the search, the relaxations and the size correction", "known_error": "As it's run here, against 42 measured levels of 3d metals on a site (19 in Si or Ge), this method was 0.23 eV off on average, or 19% of the gap (89% at worst), where guessing mid-gap is 24% off. Any that it didn't find in the gap (7) count as at its edge. That missed our pass mark, since it often mistook the change from one guest to another. It gave no value for 3 more. As it's run here, 27 levels of 3d metals were 0.44 eV from measured ones on average, or 51% of their mean depth. We count that as a miss. Any that it didn't find in the gap (7) count as at its edge. It gave no value for 3 more, which may be the harder ones. The tests of the method as it's run here weren't blind: the calculation, and our rules for which values count, were refined after results on those cases had been seen, though nothing was fitted to them."}, "values": {"stable_charges": null, "transition_levels": null}}}, "agreement": "No functional gave this defect settled charges or levels, so there are none to compare.", "explaining_quantities": {"about": "These are for the first supercell, and the charges that came out stable, except those whose energy is only an estimate. Each functional relaxes from the last one's structure, and stops once it's predicted to gain under 8 meV more (16 in r²SCAN, after its first step), so distances may be a few hundredths of an Å off its own minimum, or still the last one's. One k-point can split bonds that should be equal, by as much as 6% for a soft centre in a narrow gap, and so a splitting of that size doesn't show a real distortion. A guest's move off its site may be false too. Orbitals are Kohn–Sham ones at the supercell's one k-point, which misses the band edges, and count from that functional's own valence-band top with no correction for the cell's charge, so they aren't transition levels. The nearest atoms needn't all be bonded.", "host_band_edges_on_r²SCAN's_structure_with_the_mean_potentials_aligned": {"r²SCAN": {"valence_band_top_eV": 0.0, "conduction_band_bottom_eV": 2.99}, "HSE06": {"valence_band_top_eV": -0.43, "conduction_band_bottom_eV": 3.45}}, "r²SCAN": {"moments_and_shares": "within VASP's atomic spheres", "nearest_atoms_of_the_replaced_atom_Å": {"O": [2.47, 2.47, 2.47, 2.91, 2.91, 2.91, 2.92, 2.92, 2.93]}, "by_charge": {"+4": {"is_settled": false, "nearest_atoms_Å": {"O": [1.56, 1.81, 1.81, 1.81, 1.83], "Zr": [3.13, 3.15], "Ti": [3.13, 3.15]}, "guest_off_its_site_Å": 1.04, "largest_move_of_a_host_atom_Å": 2.82, "the_cell's_moment_μB": 1, "moment_on_the_guest_μB": 1.24, "highest_filled_orbital": {"eV": -0.25, "percent_on_the_guest": 0}, "lowest_empty_orbital": {"eV": 0.71, "percent_on_the_guest": 52}}, "+1": {"is_settled": false, "nearest_atoms_Å": {"O": [1.88, 1.89, 1.9, 1.9], "Ti": [2.99, 3.06], "Pb": [3.0], "Zr": [3.01, 3.01]}, "guest_off_its_site_Å": 1.37, "largest_move_of_a_host_atom_Å": 0.3, "the_cell's_moment_μB": 4, "moment_on_the_guest_μB": 3.61, "highest_filled_orbital": {"eV": -0.21, "percent_on_the_guest": 8}, "lowest_empty_orbital": {"eV": 2.56, "percent_on_the_guest": 77}}, "0": {"is_settled": false, "nearest_atoms_Å": {"O": [2.1, 2.11, 2.11, 2.13, 3.07], "Zr": [3.07, 3.1], "Ti": [3.1, 3.12]}, "guest_off_its_site_Å": 0.89, "largest_move_of_a_host_atom_Å": 0.25, "the_cell's_moment_μB": 5, "moment_on_the_guest_μB": 4.46, "highest_filled_orbital": {"eV": 1.15, "percent_on_the_guest": 61}, "lowest_empty_orbital": {"eV": 3.06, "percent_on_the_guest": 2}}, "-1": {"is_settled": false, "nearest_atoms_Å": {"O": [2.12, 2.13, 2.14, 2.16, 2.78, 2.99], "Ti": [2.8], "Zr": [2.99, 3.28]}, "guest_off_its_site_Å": 0.72, "largest_move_of_a_host_atom_Å": 0.49, "the_cell's_moment_μB": 4, "moment_on_the_guest_μB": 4.38, "highest_filled_orbital": {"eV": 2.76, "percent_on_the_guest": 9}, "lowest_empty_orbital": {"eV": 3.11, "percent_on_the_guest": 0}}}}}, "structure": {"host": {"relaxed_in": "r²SCAN", "relaxed_by": "our DFT code", "cell": {"a": 5.734, "c": 14.243}, "sites": [["Pb", "3a", 0, 0, 0], ["Pb", "3a", 0, 0, 0.4975], ["Zr", "3a", 0, 0, 0.7297], ["Ti", "3a", 0, 0, 0.2297], ["O", "9b", 0.1667, 0.8333, 0.2936], ["O", "9b", 0.1768, 0.8232, 0.7988]], "starting_structure": "a calculated one from the Materials Project"}, "defect_in_r²SCAN": {"supercell_vectors_Å": [[5.734, -6.621, -4.748], [-2.867, 8.276, -4.748], [5.734, 6.621, 4.748]], "the_16_nearest_atoms_from_the_guest_by_charge_Å": {"+4, not settled": [["O", -0.07, -1.28, -0.88], ["O", -1.17, 1.19, -0.69], ["O", -1.19, -0.21, 1.35], ["O", 1.24, -0.27, 1.3], ["O", 1.27, 1.08, -0.76], ["Zr", 2.95, 0.85, 0.61], ["Ti", -0.15, 2.42, -1.97], ["Ti", -0.12, -1.03, 2.97], ["Zr", -3.06, 0.62, 0.45], ["Pb", 0.06, 2.5, 2.0], ["O", 0.06, -2.67, 1.86], ["O", 0.03, 0.78, -3.2], ["O", -3.13, -1.01, -0.81], ["O", -2.71, 2.33, 1.61], ["O", -0.06, 0.7, 3.86], ["O", 2.63, 2.37, 1.71]], "+1, not settled": [["O", 0.2, 1.37, 1.27], ["O", -1.04, -0.88, 1.3], ["O", 1.5, 0.62, -0.97], ["O", 0.21, -1.63, -0.95], ["Ti", 1.86, -1.06, -2.09], ["Pb", 2.02, -1.15, 1.9], ["Zr", -1.15, -2.75, 0.39], ["Zr", 1.85, 2.34, 0.38], ["Ti", -1.12, 0.68, 2.76], ["O", -2.57, 1.36, 1.62], ["O", -2.63, -1.93, -0.98], ["O", 0.36, -0.32, -3.39], ["O", 0.39, 3.25, -1.03], ["O", 0.38, -0.18, 3.68], ["O", 3.13, -1.83, -0.98], ["O", 0.43, -3.53, 1.42]], "0, not settled": [["O", 0.55, 1.24, 1.59], ["O", -0.72, -1.12, 1.64], ["O", 1.91, 0.45, -0.78], ["O", 0.59, -1.9, -0.75], ["Zr", -0.75, -2.9, 0.65], ["O", -2.2, 1.14, 1.81], ["Ti", 2.21, -1.24, -1.79], ["Zr", 2.19, 2.1, 0.64], ["Ti", -0.72, 0.47, 3.0], ["O", -2.25, -2.08, -0.72], ["O", 0.73, 3.02, -0.77], ["O", 0.71, -0.49, -3.13], ["Pb", 2.31, -1.27, 2.11], ["O", -2.16, 2.97, -0.72], ["O", -0.63, 2.2, -3.06], ["O", -3.72, 0.44, -0.76]], "-1, not settled": [["O", 1.52, 0.48, 1.41], ["O", -0.95, 1.66, -0.94], ["O", -1.31, 0.38, 1.64], ["O", 0.08, -1.82, 1.16], ["O", -2.59, -0.58, -0.83], ["Ti", 0.26, -0.4, 2.76], ["Zr", -2.68, 1.29, 0.37], ["O", 1.82, 2.08, -1.16], ["Zr", 3.04, 1.2, 0.31], ["O", 3.25, -0.55, -0.9], ["O", -1.2, -3.06, -1.14], ["Ti", 0.35, 2.89, -2.02], ["Pb", -2.42, -2.0, 1.72], ["Pb", 0.19, 3.19, 1.69], ["Zr", 0.32, -3.66, 0.33], ["O", 1.83, -3.06, -0.96]]}}}, "notes": {"on all the methods": ["Charges from +5 to −1 were calculated, in a supercell of 60 atoms whose images lie 10.0 Å apart. There, at one mean-value k-point, away from Γ, VASP relaxed 91 defect structures with PBEsol, and then, with r²SCAN, the best at each charge that the defect held. A relaxation stops, often at its first step in the second functional, once it is predicted to gain under 4 meV more in the first or 8 meV in the second (16 after its first step), and that gain is counted. One that runs out of steps may have up to 50 meV left. The size correction (after Kumagai and Oba) uses a static permittivity of 30 to 177 by axis. Each of two sites of Pb had its own search through the charges. The numbers here are for the site Pb1, on which the defect costs least in PBEsol at a charge of +3.", "An element's sites are numbered in the order in which the structure lists them.", "Every value leaves out spin–orbit coupling, which in r²SCAN narrows the host's gap by 0.03 eV (1%).", "The host was relaxed with its symmetry kept. On a coarser k-mesh that both codes took, VASP's gap with the supercell's PAW files differs from our DFT code's in HSE06 by −0.056 eV (−1.4%), and in DD-RSH-CAM by +0.013 eV (+0.3%). The conduction-band bottom is set by our DFT code's gap, so depths below it from VASP's cells would change by as much against VASP's own.", "DD-RSH-CAM's share of exact exchange comes from the electronic permittivity in r²SCAN, and wasn't made self-consistent. Fitted to the screening in the random-phase approximation on r²SCAN's bands, its inverse range is 1.40 Å⁻¹.", "The search can miss a lower structure. In the quickest 59 settled defects of a random sample, twelve further random starting structures at each charge that they held lowered the least energy at some Fermi level by over 0.1 eV in 8, in r²SCAN's first supercell, and by up to 1.3 eV (26% of that gap). This record's search had no such random structures.", "To scale any error here, 0.1 eV is 2.6% of this crystal's gap in HSE06. The tests and other runs of ours that the methods' notes cite mostly used earlier builds of the programs."], "on r²SCAN": ["The band edges are HSE06's, by our DFT code, 3.9 eV apart, with the top placed by VASP. Aligned by the mean electrostatic potential, HSE06's valence-band top lies 0.43 eV below r²SCAN's, and its conduction-band bottom 0.46 eV above r²SCAN's, whose gap is 2.99 eV with the supercell's settings. Unless it is said below, a deep level stays put while those edges move, so its depth changes by that edge's shift.", "The defect's levels aren't settled, since at a charge of +2 a rearrangement reached the far half of the cell. Started from the same rearrangement, the perfect supercell gains nothing that matters in PBEsol, so the rearrangement is the defect's own, and reaches too far for this cell.", "The study goes on without counting those runs of the defect, so none of the numbers below is settled. As the Fermi level rises through the gap, the defect's charge goes from +4 to +1, then 0, then −1. (+4/+1) lies 0.58 eV above the valence-band top and 3.29 eV below the conduction-band bottom. It takes more than one electron at once (negative U), and there the charge +3 lies 0.60 eV higher and +2 lies 1.45 eV higher. (+1/0) lies 2.34 eV above the valence-band top and 1.54 eV below the conduction-band bottom. (0/−1) lies 3.39 eV above the valence-band top and 0.48 eV below the conduction-band bottom.", "At a charge of +4, with one unpaired electron and 80% of the atoms' spin on one Mn, it has 5 O at 1.56 to 1.83 Å, where Pb had 9 O at 2.44 to 2.92 Å (of which 4 O are now 3.26 to 3.98 Å away), and lies 1.0 Å off the site, and one O atom has moved 2.8 Å towards the defect's site. At a charge of +1, with four unpaired electrons and 95% of the atoms' spin on one Mn, it has 4 O at 1.89 Å, where Pb had 9 O at 2.44 to 2.92 Å (of which 5 O are now 3.33 to 4.24 Å away), and lies 1.4 Å off the site. At a charge of 0, with five unpaired electrons and 95% of the atoms' spin on one Mn, it has 4 O at 2.10 to 2.13 Å, where Pb had 9 O at 2.44 to 2.92 Å (of which 5 O are now 3.07 to 3.83 Å away), and lies 0.9 Å off the site. At a charge of −1, with four unpaired electrons and 80% of the atoms' spin on one Mn, it has 6 O at 2.12 to 2.99 Å, where Pb had 9 O at 2.44 to 2.92 Å (of which 3 O are now 3.42 to 3.69 Å away), and lies 0.7 Å off the site.", "Formation energy, not settled: 1.09 eV with the Fermi level in mid-gap (−2.60 eV at the valence-band top and 1.00 eV at the conduction-band bottom), under the conditions of growth that favour the defect most, with chemical potentials, counted from the elements at 0 K, of −1.70 eV for Mn and 0.00 eV for Pb, in equilibrium with elemental Pb, solid PbO from the Materials Project and solid Mn₃O₄. Where the energy is below zero, the defect would form until it had moved the Fermi level. These energies put the crystal 31 meV per atom above its competing phases of other formulas, so it is taken as level with them, which narrows the chemical potentials' range or fixes them.", "At a charge of 0 the defect can capture a hole from the valence-band top, which frees 2.34 eV. Its luminescence isn't settled, since its levels aren't, so these numbers are only for information. The atoms then move, by 5.3 amu^½ Å in mass-weighted distance, and give 1.70 eV to phonons, so the emission peaks at 0.64 eV. Of that relaxation, 0.32 eV is the correction for the cell's size, mostly for the ions' polarisation beyond it. The motion and its forces are only those within the cell. By the forces that set off that motion, the phonons' mean energy is 42 meV, and so the Huang–Rhys factor is 40. That makes the band 0.63 eV wide at half its height in the cold, and 0.77 eV at 300 K. The two states' parabolas cross 0.06 eV up, which is the classical barrier to capture without light. Any error in HSE06's gap passes into these energies.", "At a charge of +5, +3, +2 and −1 at least one starting structure didn't settle, or moved atoms too far out for this cell, and is left out. Where Mn has a partly filled d or f shell, its levels are less sure, since r²SCAN misplaces such a shell. At a charge of +5 a state with two unpaired electrons lay lowest in PBEsol, but had some of its charge in a band. So the one that was kept, with no unpaired electrons, may be an excited state, and that charge more stable than it seems.", "The levels on the other site are only for information, and are from r²SCAN's energies, counted from HSE06's valence-band top. On Pb2 it costs 0.06 eV less in mid-gap, and has (+4/+1) at 0.54 eV; (+1/0) at 2.35 eV; (0/−1) at 3.50 eV.", "These further numbers aren't settled. Another state at a charge of +2 isn't counted, since a rearrangement reached the far half of the cell. If it is counted, then by r²SCAN's own states, at +5, +4, +3, +2, +1, 0 and −1, the uncounted state at a charge of +2 misses being stable by 0.94 eV.", "The chemical potentials rest on energies at 0 K in r²SCAN, by our DFT code, of the elements, the host and any competing phases, each relaxed within its symmetry and searched for lower magnetic states in small cells. Those phases were picked from lists of known and predicted crystals by earlier calculations and learned potentials' estimates, so one may have been missed. Unmeasured cells that seem to be only the host with a little of the guest weren't counted.", "Only the nearest neighbours are listed, so longer bonds may be left out."], "on HSE06": ["The defect's levels aren't settled, since at a charge of +2 a rearrangement reached the far half of the cell. Started from the same rearrangement, the perfect supercell gains nothing that matters in PBEsol, so the rearrangement is the defect's own, and reaches too far for this cell. The study goes on without counting those runs of the defect, so none of the numbers below is settled.", "Our DFT code then relaxed the perfect cell and ten of the defect's structures in HSE06, on the same lattice. The perfect cell's atoms moved by up to 0.04 Å, which gained 0.07 eV, and the defect's structures were given the same moves beforehand. The valence-band top and the gap of 3.92 eV are HSE06's by our DFT code for the crystal's own cell, whose atoms were relaxed likewise, but on a k-mesh and with its symmetry kept. That widened the gap by 0.04 eV.", "At each structure's end our DFT code searched for a lower electronic state, with the net spin free. The atoms were held in that search, so it can miss a state that is lower only once they have moved. At a charge of +3 it found a state 0.07 eV lower, with a net moment of 0.0 μB, which isn't counted, since its own run didn't stay in it. At a charge of +2 the state that counts is that search's, with three unpaired electrons, and lies 1.53 eV below the state with one unpaired electron from which the search began, which is part of its gain on relaxing.", "Its levels in HSE06 aren't settled, since not every run finished soundly.", "Counting from the valence-band top, the study from r²SCAN's energies, in HSE06's gap of 3.88 eV on r²SCAN's structure, has (+4/+1) at 0.58 eV; (+1/0) at 2.34 eV; (0/−1) at 3.39 eV.", "These further numbers aren't settled. Another state at a charge of +2 isn't counted, since a rearrangement reached the far half of the cell before the hybrid's own relaxation. Another state at a charge of +5 isn't counted, since in the hybrid even the atoms far from the defect moved a long way. If they are counted, then by HSE06's own states, at +5, +4, +3, +2, +1, 0 and −1, (+5/+1) lies 0.18 eV above the valence-band top, (+1/0) lies 1.80 eV below the conduction-band bottom, (0/−1) lies 0.56 eV below the conduction-band bottom, the uncounted state at a charge of +2 misses being stable by 1.05 eV and the uncounted state at a charge of +5 misses being stable by 0.15 eV."], "on DD-RSH-CAM": ["The defect's levels aren't settled, since at a charge of +2 a rearrangement reached the far half of the cell. Started from the same rearrangement, the perfect supercell gains nothing that matters in PBEsol, so the rearrangement is the defect's own, and reaches too far for this cell. The study goes on without counting those runs of the defect, so none of the numbers below is settled.", "Our DFT code then relaxed the perfect cell and ten of the defect's structures in DD-RSH-CAM, on the same lattice. The perfect cell's atoms moved by up to 0.06 Å, which gained 0.17 eV, and the defect's structures were given the same moves beforehand. The valence-band top and the gap of 4.42 eV are DD-RSH-CAM's by our DFT code for the crystal's own cell, whose atoms were relaxed likewise, but on a k-mesh and with its symmetry kept. That widened the gap by 0.05 eV. DD-RSH-CAM's share of exact exchange falls from 100% at short range to 16% at long range, which is the inverse of the crystal's electronic permittivity, and is half way between at 0.3 Å. Where a band edge is made of d levels whose shell isn't full, DD-RSH-CAM's gap can be far too wide: by 1 to 3 eV in the monoxides from MnO to NiO (Liu et al., 2020, J. Phys.: Condens. Matter 32, 015502). In our tests it is 0.7 eV too wide in TiO₂, whose shell is empty, and in LiCoO₂, whose cobalt has no moment, it is 6.5 eV where HSE06 gives 4.2.", "At each structure's end our DFT code searched for a lower electronic state, with the net spin free. The atoms were held in that search, so it can miss a state that is lower only once they have moved. At a charge of +3 the state that counts is that search's, with two unpaired electrons, and lies 1.84 eV below the state with no net spin from which the search began, which is part of its gain on relaxing. At a charge of +2 the state that counts is that search's, with three unpaired electrons, and lies 1.88 eV below the state with one unpaired electron from which the search began, which is part of its gain on relaxing.", "Its levels in DD-RSH-CAM aren't settled, since not every run finished soundly.", "Counting from the valence-band top, the study from r²SCAN's energies, in HSE06's gap of 3.9 eV, has (+4/+1) at 0.58 eV; (+1/0) at 2.34 eV; (0/−1) at 3.39 eV. That puts (+4/+1) 3.29 eV, (+1/0) 1.54 eV and (0/−1) 0.48 eV below HSE06's conduction-band bottom.", "These further numbers aren't settled. Another state at a charge of +2 isn't counted, since a rearrangement reached the far half of the cell before the hybrid's own relaxation. Another state at a charge of +5 isn't counted, since our DFT code's search led to an electronic state 1.79 eV lower, for which there is no sound result. If they are counted, then by DD-RSH-CAM's own states, at +5, +4, +3, +2, +1, 0 and −1, (+5/+2) lies 0.09 eV above the valence-band top, (+2/+1) lies 0.37 eV above the valence-band top, (+1/0) lies 1.90 eV above the valence-band top, (0/−1) lies 0.97 eV below the conduction-band bottom, the uncounted state at a charge of +2 misses being stable by 1.33 eV and the uncounted state at a charge of +5 misses being stable by 0.97 eV."]}, "run_times": ["HSE06 single point, with a search for lower states, in our DFT code (60 atoms): 20 s on one H200.", "HSE06 relaxation, with a search for lower states, in our DFT code (60 atoms): 18 s on one H200.", "HSE06 band edges of the host in our DFT code (10 atoms): 26 s on 16 vCPUs (AMD EPYC).", "HSE06 relaxation of the host's own cell in our DFT code (10 atoms): 149 s on 8 vCPUs (Intel Xeon).", "HSE06 band edges of the host in our DFT code (10 atoms): 80 s on 8 vCPUs (Intel Xeon).", "HSE06 relaxation, with a search for lower states, in our DFT code, 10 runs (60 atoms): 615 to 3,728 s each on 8 vCPUs (AMD EPYC, Intel Xeon).", "DD-RSH-CAM single point, with a search for lower states, in our DFT code (60 atoms): 26 s on one H200.", "DD-RSH-CAM relaxation, with a search for lower states, in our DFT code (60 atoms): 20 s on one H100.", "DD-RSH-CAM band edges of the host in our DFT code (10 atoms): 46 s on 16 vCPUs (AMD EPYC).", "DD-RSH-CAM relaxation of the host's own cell in our DFT code (10 atoms): 126 s on 8 vCPUs (AMD EPYC).", "DD-RSH-CAM band edges of the host in our DFT code (10 atoms): 94 s on 8 vCPUs (AMD EPYC).", "DD-RSH-CAM relaxation, with a search for lower states, in our DFT code, 10 runs (60 atoms): 1,093 to 21,751 s each on 8 vCPUs (AMD EPYC, Intel Xeon)."]}